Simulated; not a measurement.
{"formula": "Ra4Cu2O4IBr", "space_group": "P2/m", "property": "Bader charges", "method": {"name": "r²SCAN+rVV10, with Bader's analysis of the density", "program": "our DFT code", "known_error": "In our tests on over 100 crystals, our DFT code's and VASP's mean charges of an element differed by 0.01 e in the median, and by about 0.3 e at most, in perchlorates, where our DFT code's match a calculation with all the electrons."}, "notes": ["A Bader charge is not an oxidation state: in a salt it's usually smaller, and in an alloy it also counts how the atoms share the space.", "Our own script averages the atoms' charges, and gives any maximum of the density on a bond between two like atoms of a non-metal or metalloid to those atoms.", "The values leave out spin–orbit coupling.", "The remaining notes are on the crystal's structure and ground state.", "Nearly all the compounds of Ra from which the hull is built are copies of like elements' compounds, so a missing competing phase is likelier than usual.", "r²SCAN binds monovalent Cu in oxides too weakly against divalent Cu and the metal, by about 0.1 eV for each Cu atom in our test against measurement. So it makes Cu₂O unstable against CuO and Cu, though the real one is stable. r²SCAN binds monovalent Cu in halides too weakly against divalent Cu and the metal, by 0.3 to 0.5 eV for each Cu atom in our tests against measurement. So it makes the real CuCl, CuBr and CuI unstable, and halides with less Cu too stable.", "r²SCAN+rVV10 puts Cu's and Ag's filled d levels too high, so such a compound's gap is typically 0.8 to 1.5 eV too narrow, and can close."], "structure": {"cell": {"a": 7.696, "b": 4.444, "c": 10.417, "beta": 104.47}, "sites": [["Ra", "2m", 0.2533, 0, 0.758], ["Ra", "2n", 0.2532, 0.5, 0.249], ["Cu", "1a", 0, 0, 0], ["Cu", "1e", 0.5, 0.5, 0], ["O", "2m", 0.0611, 0, 0.1771], ["O", "2n", 0.4411, 0.5, 0.8234], ["I", "1f", 0, 0.5, 0.5], ["Br", "1g", 0.5, 0, 0.5]], "relaxed_in": "r²SCAN+rVV10", "starting_structure": "a guess, made by putting other elements into another crystal's structure, with its cell estimated from like compounds, by learned potentials and a fit to DFT's volumes"}, "values": {"mean_charges_e": {"Ra": 1.56, "Cu": 0.4, "O": -1.36, "I": -0.77, "Br": -0.83}, "mean_basin_volumes_Å3": {"Ra": 32.1, "Cu": 26.2, "O": 18.0, "I": 49.3, "Br": 42.6}}, "ground_state": {"method": "r²SCAN+rVV10", "program": "our DFT code", "energy_above_hull_meV_per_atom": 6, "magnetic_order": "none"}, "run_times": {"this_property": ["Our DFT code, r²SCAN+rVV10 single point with Bader charges (12 atoms, 120 k-points): 22 s on 16 vCPUs (Intel Xeon)."]}}